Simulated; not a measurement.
{"formula": "Ba2CuMgNi2F14", "space_group": "P-1", "property": "band gap", "method": {"name": "HSE06, without phonons or spin–orbit coupling", "program": "dft", "known_error": "In our tests on 44 magnetic insulators of 3d metals, HSE06 missed the measured gap, mostly an edge of absorption, by 0.7 eV on average, and was usually too wide."}, "notes": ["The least direct gap is taken within one spin.", "HSE06 can hold up moments and open a false gap in a compound that is really a metal, as many with one d electron or a mixed valence are.", "Coordinates of k are in the reciprocal axes of the conventional cell.", "The remaining notes are on the crystal's structure and ground state.", "r²SCAN+U can choose the wrong magnetic order, or give one to a crystal that really has none."], "caution": "The crystal's structure or ground state is in some doubt; see the notes after the results.", "structure": {"cell": {"a": 5.262, "b": 7.169, "c": 14.373, "alpha": 87.04, "beta": 85.7, "gamma": 69.29}, "sites": [["Ba", "2i", 0.2785, 0.3989, 0.3865], ["Ba", "2i", 0.349, 0.3868, 0.871], ["Cu", "1a", 0, 0, 0], ["Cu", "1b", 0, 0, 0.5], ["Mg", "2i", 0.0098, 0.0253, 0.741], ["Ni", "2i", 0.3478, 0.2356, 0.1199], ["Ni", "2i", 0.3752, 0.2163, 0.6276], ["F", "2i", 0.0287, 0.2372, 0.1984], ["F", "2i", 0.0512, 0.0987, 0.3776], ["F", "2i", 0.0739, 0.221, 0.5453], ["F", "2i", 0.0661, 0.8907, 0.1222], ["F", "2i", 0.0944, 0.302, 0.7319], ["F", "2i", 0.1906, 0.4821, 0.0724], ["F", "2i", 0.228, 0.1487, 0.015], ["F", "2i", 0.2878, 0.4913, 0.5817], ["F", "2i", 0.3207, 0.7756, 0.9604], ["F", "2i", 0.3487, 0.7621, 0.2895], ["F", "2i", 0.3745, 0.9544, 0.6714], ["F", "2i", 0.3763, 0.8496, 0.4869], ["F", "2i", 0.4802, 0.0076, 0.8398], ["F", "2i", 0.4679, 0.3498, 0.2112]], "relaxed_in": "r²SCAN+U (U = 2.4 eV on Ni)", "starting_structure": "a calculated one from the Alexandria database"}, "values": {"band_gap_eV": 0.5, "gap_type": "between opposite spins", "valence_top_at": "zone-boundary point k = (0, 0.5, 0)", "conduction_bottom_at": "zone-boundary point k = (0.5, 0.5, 0)", "least_direct_gap_eV": 0.66, "least_direct_gap_at": "zone-boundary point k = (0.5, 0.5, 0)", "sizes_of_the_largest_moments_within_atomic_spheres_μB": {"Ni": 1.72, "Cu": 1.28, "F": 0.12}}, "ground_state": {"method": "r²SCAN+U", "program": "dft", "energy_above_hull_meV_per_atom": 38, "band_gap_eV": 0.0, "magnetic_order": "ferrimagnetic", "kind_of_order_is_decided_in_this_method": false}, "notes_on_the_results": {"notes": ["The valence top is in the minority spin, and the conduction bottom in the other.", "The remaining notes are on the crystal's structure and ground state.", "The magnetic order is undecided, since the lowest states are too close to rank with confidence.", "The ground state's Fermi level lies about 1.2 eV below a gap of about 0.9 eV, with 6 holes between them for every 40 atoms.", "The crystal comes out as a metal with its U, which suits insulators: a U favours moments, and an order of charges or orbitals that would open a gap can be missed."]}, "run_times": {"this_property": ["HSE06 single point with band energies, 3 runs (40 atoms, 30 k-points, bands at 7 k-points, spin-polarised): 3.1 to 4.1 min each on 32 vCPUs, summing to 11 min.", "PBEsol+U single point, 6 runs (40 atoms, 6 k-points, spin-polarised): 37 to 48 s each on 4 vCPUs (Intel Xeon), summing to 4.3 min.", "PBEsol+U search for the lowest filling of the orbitals (40 atoms, 6 k-points, spin-polarised, light settings): 5.5 min on 4 vCPUs (Intel Xeon).", "Together these used 6.5 vCPU-hours."]}}